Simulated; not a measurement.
{"formula": "Ba8Sb4H2O", "space_group": "I4/mmm", "property": "orbital make-up of the electronic states", "method": {"name": "r²SCAN+rVV10, with Löwdin's projections of the states", "program": "our DFT code", "known_error": "In our tests on 61 crystals, our DFT code and VASP agreed within 0.05 eV on a centre and 1 point on a share nine times in ten, but another choice of orbitals often changes a share by 10 to 60% of itself, and typically moves a centre by 0.1 eV, or by 0.3 for an early metal's d and 0.7 for a metal's p."}, "notes": ["Our DFT code projects the states on free atoms' orbitals, made orthogonal by Löwdin's method, and our own script averages over energy, so counts and shares are approximate.", "A shell's centre is the mean energy of the middle 80% of its filled states, over all its element's atoms, and its marks are the means around their 10% and 90% points. Its count includes its share of the bonds, so a formally empty shell has one too.", "What a shell has below the lowest energy that is counted, as in the 2s bands of N, O and F, is left out, so its count can be short.", "Energies are from the valence-band top, and states are counted down to −12 eV, or −17 for Ba 5p and Sb 5s. A shell may have gaps between its marks, so its centre is a mean and needn't be a level. Weight in a distant band can pull a mark far out, and the centre too.", "The shares of the highest filled and the lowest empty state are means over any states that are degenerate with them. Those within 0.3 eV can differ, since a flatter band nearby can outweigh that state.", "The rest of the states lies in shells that aren't named, such as most elements' outer s, or in no orbital, as between the atoms. Most metals' empty p shells aren't projected on, so their neighbours' counts and shares take in part of that weight.", "The empty d shell of Ba is projected on for the shares, and not for the counts.", "The d shell of Ba is wide enough to take in part of the neighbours' states, so its weight in the filled states can be too high.", "These states are calculated without spin–orbit coupling, which would split Ba 5p and Sb 5p.", "The remaining notes are on the crystal's structure and ground state.", "Without spin–orbit coupling, a narrow gap in r²SCAN+rVV10 of a compound of Sb, Te, Hg or Tl can be too wide as well as too narrow.", "With spin–orbit coupling a gap in r²SCAN+rVV10 is usually too narrow, so it needn't be nearer the real one than the gap without."], "structure": {"cell": {"a": 5.182, "c": 37.761}, "sites": [["Ba", "4c", 0, 0.5, 0], ["Ba", "4d", 0, 0.5, 0.25], ["Ba", "4e", 0, 0, 0.0846], ["Ba", "4e", 0, 0, 0.3407], ["Sb", "4e", 0, 0, 0.1798], ["Sb", "4e", 0, 0, 0.433], ["O", "2a", 0, 0, 0], ["H", "4e", 0, 0, 0.2711]], "relaxed_in": "r²SCAN+rVV10", "starting_structure": "a calculated one from the Materials Project"}, "values": {"filled_shells": {"Ba 5p": {"electrons_per_atom": 6.0, "centre_eV": -13.47, "lower_mark_eV": -13.9, "upper_mark_eV": -12.8}, "Sb 5s": {"electrons_per_atom": 1.8, "centre_eV": -7.8, "lower_mark_eV": -8.0, "upper_mark_eV": -7.7}, "Sb 5p": {"electrons_per_atom": 4.9, "centre_eV": -0.97, "lower_mark_eV": -1.6, "upper_mark_eV": -0.5}, "O 2p": {"electrons_per_atom": 5.3, "centre_eV": -2.77, "lower_mark_eV": -3.4, "upper_mark_eV": -1.8}, "H 1s": {"electrons_per_atom": 1.6, "centre_eV": -3.34, "lower_mark_eV": -3.9, "upper_mark_eV": -2.1}}, "shares_within_0.3_eV_of_the_valence_band_top_percent": {"Sb 5p": 82, "Ba 5d": 12, "H 1s": 1, "the rest": 4}, "shares_within_0.3_eV_of_the_conduction_band_bottom_percent": {"Ba 5d": 94, "Sb 5p": 3, "the rest": 3}, "shares_of_the_highest_filled_state_percent": {"Sb 5p": 93, "Ba 5d": 3, "the rest": 4}, "shares_of_the_lowest_empty_state_percent": {"Ba 5d": 96, "the rest": 4}}, "ground_state": {"method": "r²SCAN+rVV10", "program": "our DFT code", "energy_above_hull_meV_per_atom": 6, "magnetic_order": "none"}, "notes_on_the_results": {"notes": ["The highest energy at which Ba 5p holds most of the states is −12.28 eV, and the next band begins 4.00 eV above that."]}, "run_times": {"this_property": ["Our DFT code, r²SCAN+rVV10 single point with density of states, 2 runs (15 atoms, 6×6×6 k-mesh, 11×11×11 k-mesh for the density of states): 61 s each on 16 vCPUs (AMD EPYC).", "Of these, the runs added for the analysis of the shells (methods run: r²SCAN+rVV10) used 16 vCPU-minutes.", "Of these, the runs added for the analysis of the band edges (methods run: r²SCAN+rVV10) used 16 vCPU-minutes.", "A calculation may also rest on runs that weren't added for it."]}}